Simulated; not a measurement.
{"formula": "W5MoCr4", "space_group": "P4/mmm", "property": "plasma frequency and Fermi velocity", "method": {"name": "r²SCAN", "program": "The DFT code and BoltzTraP2 26.3.1", "known_error": "In our tests on 28 metals, its plasma frequencies missed the measured ones by 13% in the median and were mostly too high, most of all in the magnets Fe and FeSn, at 1.7 and 2.6 times the measured."}, "notes": ["BoltzTraP2 interpolated the bands from 17019 irreducible k-points. The sums over the Fermi surface are at 300 K, without spin–orbit coupling. The plasma frequency is Drude's, unscreened. All electrons are taken to have one mean free path λ, which isn't calculated. Correlations that make electrons heavier are left out.", "These are the figures of the magnetic order that is given, and can change much with that order.", "The remaining notes are on the crystal's structure and ground state.", "r²SCAN puts the magnetic metals Cr, Fe and Co too low in energy beside many of their compounds, so one that has been made can seem unstable, most of all where that element is among its competing phases."], "caution": "The crystal's structure or ground state is in some doubt; see the notes after the results.", "values": {"plasma_frequency_eV": 4.86, "rms_fermi_velocity_1e5_m_per_s": 5.29, "resistivity_times_mean_free_path_1e-16_ohm_m2": 11.8, "lowest_plasma_frequency_eV": 4.2, "highest_plasma_frequency_eV": 5.16, "resistivity_times_mean_free_path_along_best_axis_1e-16_ohm_m2": 10.8, "resistivity_times_mean_free_path_along_worst_axis_1e-16_ohm_m2": 14.8, "spin_polarisation_of_current_percent": -22}, "structure": {"cell": {"a": 3.043, "c": 15.219}, "sites": [["W", "1a", 0, 0, 0], ["W", "2g", 0, 0, 0.1964], ["W", "2g", 0, 0, 0.3933], ["Mo", "1d", 0.5, 0.5, 0.5], ["Cr", "2h", 0.5, 0.5, 0.0983], ["Cr", "2h", 0.5, 0.5, 0.2952]], "relaxed_in": "r²SCAN", "starting_structure": "a calculated one from the Alexandria database"}, "ground_state": {"method": "r²SCAN", "program": "dft", "energy_above_hull_meV_per_atom": 138, "magnetic_order": "ferromagnetic", "kind_of_order_is_decided_in_this_method": false}, "notes_on_the_results": {"notes": ["The plasma frequency is 5.16 eV in the ab plane and 4.20 along c, with a root mean square of 4.86.", "The resistivity times λ is 10.8 × 10⁻¹⁶ Ω m² in the ab plane and 14.8 along c, with a harmonic mean of 11.8.", "The mean plasma frequency is 3.03 eV for the majority spin and 3.80 eV for the minority spin, which add in squares. In these sums the two spins have 0.15 and 0.30 states per eV and atom, with root-mean-square velocities of 5.66 and 5.09 × 10⁵ m/s. With one relaxation time, the current's spin polarisation is 22%, in favour of the minority spin.", "The remaining notes are on the crystal's structure and ground state.", "The magnetic order is undecided, since the lowest states are too close to rank with confidence. DFT often gives a metal weak moments that the real one lacks, so this one's may not be real.", "Spin–orbit coupling takes the ground state's largest spin moment from 0.25 to 0.09 μB."]}, "run_times": {"this_property": ["r²SCAN single point with band energies, 57 runs (10 atoms, 676 k-points, spin-polarised): from 18 s (bands at 320 k-points) to 64 s (bands at 567 k-points) on 16 vCPUs, summing to 30 min.", "BoltzTraP2, band interpolation and Boltzmann transport, 5 runs (10 atoms): from 9 s (19 bands, 63 irreducible k-points) to 56 s (20 bands, 2,384 irreducible k-points) on 4 vCPUs (AMD EPYC), summing to 1.8 min.", "BoltzTraP2, band interpolation and Boltzmann transport, 2 runs (10 atoms, 20 bands): 3.0 min (6,160 irreducible k-points) and 26 min (17,019 irreducible k-points) on 32 vCPUs (Intel Xeon).", "Together these used 24 vCPU-hours."]}}